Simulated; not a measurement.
{"material": "amorphous SiO₂/largely crystalline HfO₂ with an oxide layer of 75% Ta and 25% Ca", "family": "dipole layers between amorphous silica and largely crystalline hafnia", "design": {"dopant": "Ca", "codopant": "Ta", "share": 75}, "added_cations_1e14_per_cm2": {"Ca": 1.81, "Ta": 5.44}, "method": "Learned potentials made this structure. NEP89 quenched the two films, and PET-MAD relaxed them, and then, with every mass set to 25 u, melted the middle of the stack at 5000 K, held it at 3200 K for 4.5 ps, cooled it to 1400 K in 9 ps and then to 100 K, and relaxed it. r²SCAN at 500 eV (PAW, Γ point, dipole correction) then relaxed it for up to 12 steps, towards 0.12 eV/Å. Atoms tagged 0 stayed where the potentials put them, and those tagged 2 moved as one body. The undoped stacks' and crystalline oxides' values were calculated beforehand in the DFT code, with the same PAW files. A threshold shift is the vacuum step of a blank, which is the same stack with a layer of HfO₂, less this stack's.", "check_against_measurements": "This method missed its check: for six elements, differences between mean shifts were 0.32 V off, where 0.25 was allowed and predicting no change gives 0.44. That supports a large change's direction, and not its size. The other quantities are unchecked. No measured shift was compared for Ca.", "limits": "There is no silicon channel, gate metal or fixed charge, and the layer was put at the interface by hand. The potentials have no explicit long-range electrostatics. PET-MAD's energies favour large dipoles more than r²SCAN's do, so it probably exaggerates differences between layers. The slab's free faces can set its gap. The melt's height is fixed by an assumed volume for each oxide, which the added thickness mostly repeats.", "note": "This is one small glass. Its step scatters from glass to glass by 0.6 to 1.2 V, depending on the layer, so only the mean of many is a prediction. A state's shares are as the DFT code divides it among the atoms, and another division would give other shares.", "zero_of_the_shifts": "The blank only adds HfO₂ to HfO₂, which should shift nothing, yet its vacuum step lies 0.26 ± 0.05 V from that of the stack with no layer, for an unknown cause. So the zero of these shifts is unsure by about that much, and those from the blank were mostly more negative than the measured ones.", "threshold_shift_of_all_cells_V": {"mean": -0.268, "standard_error": 0.07, "cells": 128, "mean_from_the_stack_with_no_layer": -0.003}, "r2SCAN": {"vacuum_step_hafnia_less_silica_eV": -1.296, "slab_gap_eV": 4.424, "highest_filled_state_shares": {"Si": 0.0, "O": 0.95, "Hf": 0.05, "Ca": 0.0, "Ta": 0.0}, "lowest_empty_state_shares": {"Si": 0.0, "O": 0.35, "Hf": 0.12, "Ca": 0.01, "Ta": 0.51}, "threshold_shift_V": -0.184, "largest_force_left_eV_per_angstrom": 0.05, "dopants": {"Ca": {"effective_coordination_number": 6.34, "oxygen_bond_angstrom": 2.441, "share_of_its_oxygens_on_Si": 0.25, "share_of_its_oxygens_on_Hf": 0.5}, "Ta": {"effective_coordination_number": 4.68, "oxygen_bond_angstrom": 1.916, "share_of_its_oxygens_on_Si": 0.19, "share_of_its_oxygens_on_Hf": 0.67}}, "Si_O_Si_bridges": 45, "oxygens_on_one_Si": 6, "O_O_bonds": 0}, "structure_from_the_learned_potentials": {"cell_angstrom": [10.5, 10.5, 29.0], "elements": "Si O Si O O O O O O Si O O Si O O O Si O O O Si O O O Si O O O O O Si O Si Si Si Si Si Si O O O O O Si Si O O O Si O O Si O Si Si O O Si O Si O O O O Si O O O O O Si O O Hf O O O O O O O O Hf Hf O Hf O O Hf O O O O O O O O O Hf Hf Hf Hf Hf Hf Hf O Hf O O O O O Hf Hf Hf Hf O O O Hf O O O Hf O O O Hf O O O O O Hf Hf O O O O Hf O Hf O O O O O O O O Ca Ta O Ta O O O Ta O O O Ta Ta Ca O O O Ta O", "tags": "0010100110000100011111110000010100001110001101101101011001100100011011102112212211121121212121122212121112211112112122112222112222121221121212211111111111111111111111111", "positions_angstrom": [[4.132, 8.754, 5.713], [2.688, 8.373, 5.011], [9.196, 10.175, 12.607], [7.721, 10.191, 6.074], [8.474, 8.749, 12.35], [3.812, 10.216, 6.321], [1.936, 1.716, 5.831], [4.402, 2.557, 10.061], [4.096, 9.119, 11.967], [5.612, 3.394, 6.425], [0.353, 2.418, 7.921], [10.269, 0.332, 6.427], [8.254, 7.881, 8.248], [9.634, 2.661, 10.079], [8.756, 3.938, 7.683], [3.432, 5.638, 8.131], [9.342, 2.672, 8.515], [2.326, 0.899, 10.614], [2.087, 6.243, 12.254], [6.982, 2.704, 10.363], [4.405, 8.841, 10.413], [5.88, 5.08, 10.069], [8.794, 3.388, 12.29], [1.351, 6.33, 9.715], [0.407, 1.832, 6.383], [3.043, 1.366, 8.101], [9.001, 9.326, 8.231], [4.945, 4.82, 6.002], [0.233, 7.231, 5.333], [10.022, 6.81, 11.689], [9.237, 6.753, 5.771], [3.271, 8.012, 9.624], [8.638, 3.799, 6.057], [2.546, 6.866, 8.756], [3.883, 5.871, 6.576], [1.753, 7.31, 5.858], [0.851, 6.032, 11.22], [7.566, 2.361, 11.864], [4.551, 10.329, 9.722], [9.83, 2.774, 5.556], [2.514, 5.866, 5.681], [5.71, 3.415, 8.029], [0.696, 2.124, 12.266], [1.452, 0.711, 11.981], [7.04, 8.724, 5.855], [6.398, 2.686, 12.908], [8.192, 0.846, 12.031], [8.46, 1.379, 8.037], [5.722, 3.465, 9.648], [0.172, 10.187, 11.883], [4.424, 7.41, 6.601], [8.654, 7.133, 12.532], [5.634, 8.903, 5.051], [6.614, 6.517, 10.433], [10.205, 3.15, 11.511], [9.16, 6.843, 7.394], [8.917, 5.226, 5.343], [3.597, 1.178, 9.626], [7.889, 7.032, 9.558], [3.354, 1.25, 6.532], [6.888, 8.104, 7.377], [0.552, 4.465, 11.302], [7.098, 3.296, 5.76], [4.581, 2.198, 6.021], [8.854, 0.055, 7.187], [2.463, 0.227, 13.166], [2.3, 6.656, 15.241], [1.863, 7.658, 7.478], [7.312, 6.335, 11.899], [5.65, 7.808, 10.383], [3.88, 9.909, 13.368], [8.114, 7.74, 5.108], [9.025, 1.573, 23.935], [6.414, 1.46, 18.549], [10.402, 10.278, 17.996], [6.216, 1.571, 23.985], [9.026, 5.076, 23.932], [10.442, 8.502, 19.759], [1.286, 3.322, 22.173], [3.782, 8.572, 23.936], [7.87, 10.467, 18.44], [2.6, 4.99, 20.375], [1.348, 8.651, 18.175], [10.32, 10.32, 23.561], [4.84, 2.811, 17.914], [3.923, 3.275, 19.785], [3.776, 1.578, 23.931], [7.946, 5.056, 20.289], [7.654, 1.573, 22.462], [2.194, 6.69, 18.636], [3.817, 6.821, 21.976], [2.236, 10.454, 18.503], [9.032, 8.574, 23.935], [5.415, 7.41, 19.025], [9.946, 4.545, 15.721], [3.773, 5.076, 23.936], [6.215, 5.071, 23.986], [3.811, 3.329, 21.976], [6.065, 5.679, 17.808], [5.07, 6.822, 23.561], [6.798, 8.714, 18.172], [2.405, 5.073, 22.46], [9.038, 3.263, 19.874], [9.074, 6.788, 19.817], [3.803, 6.723, 19.896], [6.536, 3.323, 22.172], [10.323, 6.822, 23.557], [10.351, 3.572, 18.178], [0.389, 8.682, 16.246], [7.82, 2.989, 18.203], [7.821, 1.604, 20.357], [9.062, 3.321, 21.978], [0.965, 1.629, 17.986], [3.464, 3.384, 16.447], [7.653, 5.073, 22.461], [3.745, 0.005, 19.855], [9.065, 10.321, 21.977], [0.967, 5.073, 23.983], [7.865, 8.556, 20.214], [9.282, 10.306, 19.853], [0.966, 1.571, 23.989], [6.222, 8.574, 23.987], [6.54, 10.321, 22.169], [5.066, 3.323, 23.559], [5.316, 10.091, 18.628], [10.337, 6.358, 18.147], [6.541, 6.824, 22.175], [5.073, 10.321, 23.56], [1.29, 10.323, 22.173], [3.816, 10.319, 21.978], [2.943, 8.604, 20.28], [9.066, 6.824, 21.975], [5.04, 4.99, 19.486], [2.409, 8.574, 22.462], [2.402, 1.573, 22.462], [2.608, 1.695, 20.304], [3.205, 8.394, 17.176], [1.292, 6.824, 22.167], [8.584, 6.588, 14.016], [10.316, 3.321, 23.562], [2.27, 1.851, 16.501], [7.658, 8.573, 22.463], [0.973, 8.571, 23.984], [5.129, 1.642, 20.124], [5.88, 7.552, 16.554], [10.336, 1.58, 19.821], [4.288, 5.53, 16.768], [2.626, 3.953, 14.602], [7.879, 2.63, 14.96], [7.795, 6.872, 18.21], [6.868, 4.931, 14.026], [6.127, 1.73, 14.751], [10.46, 5.025, 20.342], [4.069, 7.465, 15.905], [7.366, 4.86, 16.426], [3.894, 8.789, 14.529], [9.855, 1.571, 16.506], [1.093, 5.084, 18.887], [5.068, 3.121, 15.194], [4.663, 6.037, 14.043], [2.385, 3.678, 18.278], [2.883, 5.608, 13.876], [9.604, 10.052, 16.121], [9.16, 6.674, 16.162], [8.174, 8.97, 16.446], [9.411, 10.348, 14.227], [6.353, 0.989, 16.432], [8.817, 3.368, 16.435], [5.081, 0.425, 13.776]]}, "structure_after_r2SCAN": {"cell_angstrom": [10.5, 10.5, 29.0], "elements": "Si O Si O O O O O O Si O O Si O O O Si O O O Si O O O Si O O O O O Si O Si Si Si Si Si Si O O O O O Si Si O O O Si O O Si O Si Si O O Si O Si O O O O Si O O O O O Si O O Hf O O O O O O O O Hf Hf O Hf O O Hf O O O O O O O O O Hf Hf Hf Hf Hf Hf Hf O Hf O O O O O Hf Hf Hf Hf O O O Hf O O O Hf O O O Hf O O O O O Hf Hf O O O O Hf O Hf O O O O O O O O Ca Ta O Ta O O O Ta O O O Ta Ta Ca O O O Ta O", "tags": "0010100110000100011111110000010100001110001101101101011001100100011011102112212211121121212121122212121112211112112122112222112222121221121212211111111111111111111111111", "positions_angstrom": [[4.132, 8.754, 5.713], [2.688, 8.373, 5.011], [9.096, 10.306, 12.573], [7.721, 10.191, 6.074], [8.377, 8.883, 12.286], [3.812, 10.216, 6.321], [1.936, 1.716, 5.831], [4.356, 2.615, 10.061], [4.017, 9.159, 11.963], [5.612, 3.394, 6.425], [0.353, 2.418, 7.921], [10.269, 0.332, 6.427], [8.254, 7.881, 8.248], [9.631, 2.74, 10.074], [8.756, 3.938, 7.683], [3.432, 5.638, 8.131], [9.342, 2.672, 8.515], [2.251, 0.988, 10.585], [1.96, 6.514, 12.179], [6.958, 2.791, 10.325], [4.353, 8.89, 10.413], [5.799, 5.141, 10.048], [8.731, 3.505, 12.261], [1.298, 6.345, 9.656], [0.407, 1.832, 6.383], [3.043, 1.366, 8.101], [9.001, 9.326, 8.231], [4.945, 4.82, 6.002], [0.233, 7.231, 5.333], [9.897, 6.937, 11.568], [9.237, 6.753, 5.771], [3.243, 8.021, 9.631], [8.638, 3.799, 6.057], [2.546, 6.866, 8.756], [3.883, 5.871, 6.576], [1.753, 7.31, 5.858], [0.75, 6.161, 11.162], [7.493, 2.495, 11.85], [4.498, 10.38, 9.743], [9.83, 2.774, 5.556], [2.514, 5.866, 5.681], [5.71, 3.415, 8.029], [0.642, 2.241, 12.263], [1.362, 0.822, 11.945], [7.04, 8.724, 5.855], [6.287, 2.873, 12.83], [8.088, 0.975, 12.02], [8.46, 1.379, 8.037], [5.674, 3.519, 9.638], [0.068, 10.317, 11.842], [4.424, 7.41, 6.601], [8.563, 7.268, 12.461], [5.634, 8.903, 5.051], [6.546, 6.574, 10.398], [10.153, 3.268, 11.511], [9.16, 6.843, 7.394], [8.917, 5.226, 5.343], [3.555, 1.231, 9.635], [7.849, 7.028, 9.538], [3.354, 1.25, 6.532], [6.888, 8.104, 7.377], [0.495, 4.594, 11.352], [7.098, 3.296, 5.76], [4.581, 2.198, 6.021], [8.854, 0.055, 7.187], [2.373, 0.332, 13.116], [2.133, 6.911, 15.157], [1.863, 7.658, 7.478], [7.218, 6.438, 11.876], [5.626, 7.894, 10.348], [3.798, 10.047, 13.304], [8.114, 7.74, 5.108], [8.703, 1.843, 23.826], [6.151, 1.716, 18.467], [10.204, 10.524, 17.959], [5.894, 1.841, 23.876], [8.704, 5.346, 23.824], [10.175, 8.752, 19.693], [0.964, 3.592, 22.064], [3.46, 8.842, 23.827], [7.658, 10.739, 18.301], [2.304, 5.251, 20.279], [1.138, 8.903, 18.135], [9.998, 10.59, 23.453], [4.606, 3.081, 17.827], [3.643, 3.548, 19.683], [3.454, 1.848, 23.822], [7.639, 5.319, 20.158], [7.332, 1.843, 22.353], [1.932, 6.926, 18.538], [3.496, 7.091, 21.867], [2.039, 10.719, 18.376], [8.71, 8.844, 23.826], [5.172, 7.655, 18.955], [9.754, 4.776, 15.678], [3.452, 5.346, 23.828], [5.893, 5.341, 23.877], [3.489, 3.599, 21.867], [5.871, 5.906, 17.782], [4.748, 7.092, 23.453], [6.553, 8.971, 18.074], [2.083, 5.344, 22.351], [8.755, 3.522, 19.782], [8.814, 7.053, 19.728], [3.54, 6.985, 19.787], [6.214, 3.593, 22.063], [10.001, 7.092, 23.448], [10.092, 3.823, 18.118], [0.153, 8.902, 16.237], [7.552, 3.257, 18.114], [7.517, 1.868, 20.249], [8.74, 3.591, 21.869], [0.76, 1.873, 17.946], [3.237, 3.632, 16.347], [7.331, 5.343, 22.352], [3.491, 0.274, 19.758], [8.743, 10.591, 21.869], [0.645, 5.343, 23.874], [7.588, 8.836, 20.109], [9.019, 10.559, 19.758], [0.644, 1.841, 23.88], [5.901, 8.844, 23.878], [6.218, 10.592, 22.061], [4.744, 3.593, 23.451], [5.094, 10.347, 18.589], [10.07, 6.607, 18.086], [6.219, 7.094, 22.066], [4.751, 10.591, 23.451], [0.968, 10.593, 22.064], [3.494, 10.589, 21.87], [2.642, 8.87, 20.148], [8.744, 7.094, 21.866], [4.757, 5.25, 19.433], [2.087, 8.844, 22.353], [2.08, 1.843, 22.354], [2.298, 1.97, 20.16], [3.002, 8.628, 17.154], [0.97, 7.094, 22.059], [8.503, 6.747, 13.95], [9.994, 3.591, 23.453], [2.03, 2.113, 16.442], [7.336, 8.843, 22.354], [0.651, 8.841, 23.876], [4.835, 1.916, 20.034], [5.679, 7.766, 16.506], [10.042, 1.842, 19.747], [4.091, 5.763, 16.725], [2.411, 4.211, 14.525], [7.67, 2.852, 14.914], [7.562, 7.136, 18.127], [6.702, 5.147, 13.98], [5.933, 1.934, 14.668], [10.176, 5.29, 20.276], [3.86, 7.682, 15.89], [7.169, 5.116, 16.354], [3.803, 9.007, 14.529], [9.628, 1.808, 16.468], [0.817, 5.333, 18.816], [4.825, 3.297, 15.076], [4.517, 6.227, 13.976], [2.14, 3.975, 18.165], [2.732, 5.852, 13.796], [9.374, 10.287, 16.101], [8.963, 6.925, 16.096], [7.942, 9.186, 16.358], [9.295, 10.506, 14.188], [6.094, 1.205, 16.36], [8.612, 3.609, 16.383], [4.989, 0.594, 13.634]]}, "run_times": ["melt and quench of 2 cells with the learned potential PET-MAD, 64 runs (169 atoms): 2,121 to 4,996 s each on 4 vCPUs (AMD EPYC, Intel Xeon).", "r²SCAN relaxation, 128 runs (169 atoms): 104 to 1,045 s each on 16 vCPUs (AMD EPYC, Intel Xeon).", "HSE06 single point, 4 runs (169 atoms): 406 to 755 s each on 16 vCPUs (AMD EPYC)."]}